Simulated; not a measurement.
{"formula": "NbOI3", "space_group": "C2", "property": "dielectric response", "method": {"name": "r²SCAN perturbation theory for the field, and r²SCAN+rVV10 finite displacements for the vibrations, at 0 K", "program": "dft", "known_error": "In our tests against measurements, in r²SCAN, electronic permittivities over 5, in transition metals' compounds, were typically 16% too high (12 crystals), and static ones under 20 in those compounds were 13% off (10, mostly measured at room temperature)."}, "notes": ["In our tests on crystals that have gaps under 1.5 eV and no Pb or Bi, the electronic permittivity was up to 40% off.", "The indices and the reflectance, at normal incidence, hold well below the gap and above the vibrations, and the polarisability is by Clausius and Mossotti's relation. A single permittivity is a mean over directions, and the single index and the reflectance follow from the mean electronic permittivity. The principal indices are listed lowest first, and the birefringence is their spread.", "Tensors have x along a and y in the plane of a and b, and a Born tensor is that of the atom at its site's listed position, with a row for each direction of the field. An element's sites are numbered in the structure's order.", "The listed frequencies are harmonic, at Γ and transverse, with each degenerate set given once. Stability away from Γ wasn't calculated.", "The static permittivity is for a cell that keeps its shape, so it leaves out any part from a piezoelectric strain.", "The values leave out spin–orbit coupling."], "caution": "Some of these results are doubtful; see the notes after them.", "structure": {"cell": {"a": 14.592, "b": 3.929, "c": 12.611, "beta": 120.01}, "sites": [["Nb", "4c", 0.1238, 0, 0.1963], ["O", "4c", 0.1176, 0.5421, 0.1869], ["I", "4c", 0.1048, 0.0567, 0.9548], ["I", "4c", 0.1082, 0.0491, 0.3974], ["I", "4c", 0.1671, 0.5501, 0.7093]], "relaxed_in": "r²SCAN+rVV10", "starting_structure": "a calculated one from the Materials Project"}, "values": {"static_permittivity": 9.51, "electronic_permittivity": 6.5, "ionic_permittivity": 3.01, "refractive_index": 2.55, "principal_refractive_indices": [2.47, 2.577, 2.6], "birefringence": 0.13, "reflectance_below_the_gap": 0.191, "electronic_polarisability_Å3_per_formula_unit": 24.2, "static_permittivity_tensor": [[8.34, 0, 0.31], [0, 11.0, 0], [0.31, 0, 9.21]], "electronic_permittivity_tensor": [[6.67, 0, -0.05], [0, 6.1, 0], [-0.05, 0, 6.73]], "born_charges_e": [{"site": "Nb", "mean": 5.63, "tensor": [[4.58, 0.17, 0.19], [0.09, 7.48, 0.27], [0.07, 0.71, 4.83]]}, {"site": "O", "mean": -3.03, "tensor": [[-0.72, -0.16, -0.15], [-0.06, -7.22, -0.18], [-0.11, -0.57, -1.15]]}, {"site": "I1", "mean": -1.02, "tensor": [[-1.22, -0.08, -0.27], [0, -0.14, -0.01], [-0.28, 0.01, -1.72]]}, {"site": "I2", "mean": -0.8, "tensor": [[-0.8, 0.09, 0.92], [0.04, -0.05, -0.02], [1.1, -0.14, -1.55]]}, {"site": "I3", "mean": -0.78, "tensor": [[-1.85, 0.14, -0.7], [0.06, -0.08, 0.03], [-0.77, 0.07, -0.41]]}], "infrared_active_frequencies_cm-1": [34, 36, 48, 52, 56, 57, 58, 59, 65, 70, 71, 103, 104, 110, 112, 139, 143, 204, 207, 219, 219, 275, 283, 299, 304, 575, 576], "permittivity_that_each_adds": [0.0, 0.0, 0.0, 0.0, 0.0, 0.01, 0.0, 0.0, 0.0, 0.0, 0.01, 0.02, 0.35, 0.03, 0.0, 0.03, 0.12, 0.44, 0.0, 0.01, 0.29, 0.27, 0.0, 0.02, 0.19, 0.01, 1.2], "other_optical_frequencies_cm-1": [], "highest_polar_longitudinal_frequency_cm-1": 727}, "ground_state": {"method": "r²SCAN+rVV10", "program": "dft", "energy_above_hull_meV_per_atom": 1, "magnetic_order": "none"}, "notes_on_the_results": {"notes": ["The least direct gap is only 1.03 eV in r²SCAN+rVV10, whose gaps are usually too narrow, so the electronic permittivity and the figures that grow with it may be too large. In our tests r²SCAN's ε∞ was 7% above measurement in GaAs, but 29% in Cu₂O, whose band edge has d states.", "Of the 3.01 that the ions add to the mean permittivity, 1.20 comes from the vibration at 576 cm⁻¹ (kinetic energy 90% O), 0.44 from that at 204 cm⁻¹ (51% Nb and 42% I) and 0.35 from that at 104 cm⁻¹ (63% Nb and 31% I). The polar vibrations' mean frequency, weighted by what each adds and taken over inverse squares, is 207 cm⁻¹. That leaves out those under 104 cm⁻¹, which together add only 0.05.", "The lowest optical vibration's kinetic energy is 71% I and 25% Nb, and the highest one's 90% O.", "The remaining notes are on the crystal's structure and ground state.", "At its size, the gap in r²SCAN+rVV10 is typically 20 to 40% too narrow, by our tests, and can be under half the real one."]}, "run_times": {"this_property": ["r²SCAN+rVV10 finite-difference Γ-point phonons with their ground state (10 atoms, 108 k-points): 3.5 min on 16 vCPUs (AMD EPYC).", "r²SCAN DFPT permittivity and Born charges with their ground state (10 atoms, 108 k-points, further k-points of its own for the field's response): 50 s on 16 vCPUs (AMD EPYC).", "Together these used 70 vCPU-minutes."]}}